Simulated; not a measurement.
{"series": "The ions of MCl5(NCMe), in the gas", "what_changes": "the central atom, M", "about": "These values are gathered from the members' own records, and the series may have further members that aren't given here. A pair of members is compared in the methods that have both. The methods disagree on it if two put it in opposite orders, each by more than any stated margin, and it's otherwise too close to tell if one is within that margin. Signs are counted likewise. A percentage is null where the mean size is within the margin. Agreement between methods doesn't show that they're right.", "quantities": [{"quantity": "the vertical ionisation energy, in eV", "methods_and_checks": ["Single points in PySCF, in a triple-zeta basis with diffuse functions (quadruple zeta for CCSD(T)), on ωB97X-D3(BJ) structures, with a shared spin–orbit shift and, unless the value is vertical, zero-point energy. A member may never have been made. The check that follows covers only the members that are marked as within it. On 24 measured vertical ionisation energies of transition metals' compounds (d⁰ and d¹⁰ halides and oxides, metallocenes and two carbonyls), ωB97M-V is off by a mean of 0.22 eV (2.3%), which passes the limit of 5% that was set beforehand, as do its trends."], "members": [{"member": "NbCl5(NCMe)", "ωB97M-V": 10.3, "PBE0-D3(BJ)": 9.81, "r²SCAN-D4": 9.52, "B2GP-PLYP-D3(BJ)": 10.14}, {"member": "TaCl5(NCMe)", "note": "ωB97M-V lies 0.33 eV outside the other functionals' range for this value, so the main value is unsure. In smaller compounds of transition metals where it did so, CCSD(T) usually lay towards the others.", "ωB97M-V": 10.33, "PBE0-D3(BJ)": 9.82, "r²SCAN-D4": 9.53, "B2GP-PLYP-D3(BJ)": 10.0}, {"member": "WCl5(NCMe)", "note": "ωB97M-V lies 0.33 eV outside the other functionals' range for this value, so the main value is unsure. In smaller compounds of transition metals where it did so, CCSD(T) usually lay towards the others.", "ωB97M-V": 8.23, "PBE0-D3(BJ)": 7.91, "r²SCAN-D4": 7.63, "B2GP-PLYP-D3(BJ)": 7.71}], "agreement": {"margin": 0.05, "all methods": {"on_each_member's_sign": {"agree": 3, "disagree": 0}, "on_each_pair's_order": {"agree": 2, "disagree": 0, "too_close_to_tell": 1}}, "PBE0-D3(BJ) against ωB97M-V": {"on_each_member's_sign": {"agree": 3, "disagree": 0}, "on_each_pair's_order": {"agree": 2, "disagree": 0, "too_close_to_tell": 1}, "mean_difference": -0.44, "mean_absolute_difference_as_percent_of_the_mean_size": 4.6, "mean_absolute_difference_in_changes_between_members_as_percent_of_their_mean_size": 9.0}, "r²SCAN-D4 against ωB97M-V": {"on_each_member's_sign": {"agree": 3, "disagree": 0}, "on_each_pair's_order": {"agree": 2, "disagree": 0, "too_close_to_tell": 1}, "mean_difference": -0.727, "mean_absolute_difference_as_percent_of_the_mean_size": 7.6, "mean_absolute_difference_in_changes_between_members_as_percent_of_their_mean_size": 9.5}, "B2GP-PLYP-D3(BJ) against ωB97M-V": {"on_each_member's_sign": {"agree": 3, "disagree": 0}, "on_each_pair's_order": {"agree": 2, "disagree": 0, "too_close_to_tell": 1}, "mean_difference": -0.337, "mean_absolute_difference_as_percent_of_the_mean_size": 3.5, "mean_absolute_difference_in_changes_between_members_as_percent_of_their_mean_size": 17.1}}}, {"quantity": "the adiabatic ionisation energy, in eV", "methods_and_checks": ["Single points in PySCF, in a triple-zeta basis with diffuse functions (quadruple zeta for CCSD(T)), on ωB97X-D3(BJ) structures, with a shared spin–orbit shift and, unless the value is vertical, zero-point energy. A member may never have been made. Each ion has the lowest form that any start reached. Other isomers weren't searched for, and may lie lower. The check that follows covers only the members that are marked as within it. On 23 measured adiabatic ionisation energies of transition metals' compounds (small oxides, carbonyls, Cp compounds and three monofluorides), ωB97M-V is off by a mean of 0.22 eV (2.9%), which passes the limit of 5% that was set beforehand, as do its trends."], "members": [{"member": "NbCl5(NCMe)", "ωB97M-V": 9.33, "PBE0-D3(BJ)": 9.16, "r²SCAN-D4": 9.14, "B2GP-PLYP-D3(BJ)": 9.29}, {"member": "TaCl5(NCMe)", "ωB97M-V": 9.39, "PBE0-D3(BJ)": 9.22, "r²SCAN-D4": 9.18, "B2GP-PLYP-D3(BJ)": 9.36}, {"member": "WCl5(NCMe)", "note": "ωB97M-V lies 0.30 eV outside the other functionals' range for this value, so the main value is unsure. In smaller compounds of transition metals where it did so, CCSD(T) usually lay towards the others.", "ωB97M-V": 8.03, "PBE0-D3(BJ)": 7.73, "r²SCAN-D4": 7.53, "B2GP-PLYP-D3(BJ)": 7.59}], "agreement": {"margin": 0.05, "all methods": {"on_each_member's_sign": {"agree": 3, "disagree": 0}, "on_each_pair's_order": {"agree": 2, "disagree": 0, "too_close_to_tell": 1}}, "PBE0-D3(BJ) against ωB97M-V": {"on_each_member's_sign": {"agree": 3, "disagree": 0}, "on_each_pair's_order": {"agree": 3, "disagree": 0}, "mean_difference": -0.213, "mean_absolute_difference_as_percent_of_the_mean_size": 2.4, "mean_absolute_difference_in_changes_between_members_as_percent_of_their_mean_size": 9.6}, "r²SCAN-D4 against ωB97M-V": {"on_each_member's_sign": {"agree": 3, "disagree": 0}, "on_each_pair's_order": {"agree": 2, "disagree": 0, "too_close_to_tell": 1}, "mean_difference": -0.3, "mean_absolute_difference_as_percent_of_the_mean_size": 3.4, "mean_absolute_difference_in_changes_between_members_as_percent_of_their_mean_size": 22.8}, "B2GP-PLYP-D3(BJ) against ωB97M-V": {"on_each_member's_sign": {"agree": 3, "disagree": 0}, "on_each_pair's_order": {"agree": 3, "disagree": 0}, "mean_difference": -0.17, "mean_absolute_difference_as_percent_of_the_mean_size": 1.9, "mean_absolute_difference_in_changes_between_members_as_percent_of_their_mean_size": 30.1}}}, {"quantity": "the adiabatic electron affinity, in eV", "methods_and_checks": ["Single points in PySCF, in a triple-zeta basis with diffuse functions (quadruple zeta for CCSD(T)), on ωB97X-D3(BJ) structures, with a shared spin–orbit shift and, unless the value is vertical, zero-point energy. A member may never have been made. Each ion has the lowest form that any start reached. Other isomers weren't searched for, and may lie lower. The check that follows covers only the members that are marked as within it. On 36 measured adiabatic electron affinities of transition metals' compounds (mostly oxides and carbonyls, with only two halides), ωB97M-V is off by a mean of 0.20 eV (9.8%), which passes the limit of 12% that was set beforehand, as do its trends."], "members": [{"member": "NbCl5(NCMe)", "note": "NbCl5(NCMe)⁻ has 1 stretched or broken Nb–N bond (6.80 Å). Without the long bond, its pieces are NbCl5 (Hirshfeld charge -0.89) and C2H3N (Hirshfeld charge -0.11). So this value isn't comparable with an intact ion's.", "ωB97M-V": 3.1, "PBE0-D3(BJ)": 2.86, "r²SCAN-D4": 2.64, "B2GP-PLYP-D3(BJ)": 2.69}, {"member": "TaCl5(NCMe)", "note": "TaCl5(NCMe)⁻ has 1 stretched or broken Ta–N bond (6.80 Å). Without the long bond, its pieces are TaCl5 (Hirshfeld charge -0.89) and C2H3N (Hirshfeld charge -0.11). So this value isn't comparable with an intact ion's. In r²SCAN-D4 the first search's form of TaCl5(NCMe)⁻ is lower than the one given, by up to 0.06 eV.", "ωB97M-V": 2.31, "PBE0-D3(BJ)": 2.09, "r²SCAN-D4": 1.92, "B2GP-PLYP-D3(BJ)": 1.96}, {"member": "WCl5(NCMe)", "ωB97M-V": 3.21, "PBE0-D3(BJ)": 2.98, "r²SCAN-D4": 2.87, "B2GP-PLYP-D3(BJ)": 2.92}], "agreement": {"margin": 0.05, "all methods": {"on_each_member's_sign": {"agree": 3, "disagree": 0}, "on_each_pair's_order": {"agree": 3, "disagree": 0}}, "PBE0-D3(BJ) against ωB97M-V": {"on_each_member's_sign": {"agree": 3, "disagree": 0}, "on_each_pair's_order": {"agree": 3, "disagree": 0}, "mean_difference": -0.23, "mean_absolute_difference_as_percent_of_the_mean_size": 8.0, "mean_absolute_difference_in_changes_between_members_as_percent_of_their_mean_size": 2.2}, "r²SCAN-D4 against ωB97M-V": {"on_each_member's_sign": {"agree": 3, "disagree": 0}, "on_each_pair's_order": {"agree": 3, "disagree": 0}, "mean_difference": -0.397, "mean_absolute_difference_as_percent_of_the_mean_size": 13.8, "mean_absolute_difference_in_changes_between_members_as_percent_of_their_mean_size": 13.3}, "B2GP-PLYP-D3(BJ) against ωB97M-V": {"on_each_member's_sign": {"agree": 3, "disagree": 0}, "on_each_pair's_order": {"agree": 3, "disagree": 0}, "mean_difference": -0.35, "mean_absolute_difference_as_percent_of_the_mean_size": 12.2, "mean_absolute_difference_in_changes_between_members_as_percent_of_their_mean_size": 13.3}}}, {"quantity": "the peak of the total cross section for ionisation by electrons, in Å²", "methods_and_checks": ["The binary-encounter-Bethe (BEB) model, on PySCF's Hartree–Fock orbitals with its threshold moved to DFT's ionisation energy, or on G₀W₀'s levels from ωB97X-D3(BJ). Both have core potentials beyond Ne. On 1 measured peak cross section of a transition metal's compound, BEB on Hartree–Fock's levels is off by 0.30 Å² (2.0%), but that is too few to judge."], "members": [{"member": "NbCl5(NCMe)", "BEB on Hartree–Fock's levels": 24.8, "BEB on G₀W₀'s levels": 29.1}, {"member": "TaCl5(NCMe)", "BEB on Hartree–Fock's levels": 24.7, "BEB on G₀W₀'s levels": 28.9}, {"member": "WCl5(NCMe)", "BEB on Hartree–Fock's levels": 25.3, "BEB on G₀W₀'s levels": 29.9}], "agreement": {"BEB on G₀W₀'s levels against BEB on Hartree–Fock's levels": {"on_each_member's_sign": {"agree": 3, "disagree": 0}, "on_each_pair's_order": {"agree": 3, "disagree": 0}, "mean_difference": 4.37, "mean_absolute_difference_as_percent_of_the_mean_size": 17.5, "mean_absolute_difference_in_changes_between_members_as_percent_of_their_mean_size": 66.7}}}, {"quantity": "the mean static electronic polarisability, in Å³", "methods_and_checks": ["ωB97M-V without its VV10 term, in PySCF, with all electrons in x2c-TZVPPall and diffuse functions. The polarisability is the electronic part alone, from the dipole in small static fields. The check that follows covers only the members that are marked as within it. On 16 measured polarisabilities (of hydrides, halides, three metallocenes and OsO4), ωB97M-V is off by a mean of 0.31 Å³ (3.6%), which passes the limit of 6% that was set beforehand, as do its trends."], "members": [{"member": "NbCl5(NCMe)", "ωB97M-V": 22.9}, {"member": "TaCl5(NCMe)", "ωB97M-V": 22.3}, {"member": "WCl5(NCMe)", "ωB97M-V": 23.1}]}]}